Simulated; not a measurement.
{"formula": "Y3Zn", "space_group": "Immm", "property": "orbital make-up of the electronic states", "method": {"name": "r²SCAN, with Löwdin's projections of the states", "program": "our DFT code", "known_error": "In our tests on 61 crystals, our DFT code and VASP agreed within 0.05 eV on a centre and 1 point on a share nine times in ten, but another choice of orbitals often changes a share by 10 to 60% of itself, and typically moves a centre by 0.1 eV, or by 0.3 for an early metal's d and 0.7 for a metal's p."}, "notes": ["Our DFT code projects the states on free atoms' orbitals, made orthogonal by Löwdin's method, and our own script averages over energy, so counts and shares are approximate.", "A shell's centre is the mean energy of the middle 80% of its filled states, over all its element's atoms, and its marks are the means around their 10% and 90% points. Its count includes its share of the bonds, so a formally empty shell has one too.", "In our tests against measurement (in arXiv:1505.05245 and arXiv:2007.11150), r²SCAN put the d states of Zn and Cd 1.6 to 3.2 eV too high.", "Energies are from the Fermi level, and states are counted down to −17 eV. A shell may have gaps between its marks, so its centre is a mean and needn't be a level. Weight in a distant band can pull a mark far out, and the centre too.", "Densities of states are of both spins, and are converged to about 5%, except beside narrow peaks and in dips. Those at the Fermi level are averaged over about 0.1 eV, so beside a steep edge they take in its tail.", "The rest of the states lies in shells that aren't named, such as most elements' outer s, or in no orbital, as between the atoms. Most metals' empty p shells aren't projected on, so their neighbours' counts and shares take in part of that weight.", "The d shell of Y is wide enough to take in part of the neighbours' states, so its weight in the filled states and at the Fermi level can be too high."], "structure": {"cell": {"a": 3.703, "b": 5.252, "c": 11.425}, "sites": [["Y", "2a", 0, 0, 0], ["Y", "4j", 0.5, 0, 0.2911], ["Zn", "2c", 0.5, 0.5, 0]], "relaxed_in": "r²SCAN", "starting_structure": "a calculated one from the Alexandria database"}, "values": {"filled_shells": {"Y 4d": {"electrons_per_atom": 2.2, "centre_eV": -1.04, "lower_mark_eV": -3.0, "upper_mark_eV": -0.2}, "Zn 3d": {"electrons_per_atom": 9.9, "centre_eV": -7.07, "lower_mark_eV": -7.1, "upper_mark_eV": -7.0}}, "states_at_the_fermi_level_per_eV_per_atom": 0.96, "mean_states_per_eV_per_atom_in_ranges_from_the_fermi_level": {"−1.5 to 0 eV": 1.02, "−0.3 to 0 eV": 1.0, "0 to 0.3 eV": 0.96, "0 to 1.5 eV": 0.9}, "shares_at_the_fermi_level_percent": {"Y 4d": 83, "the rest": 17}, "states_at_the_fermi_level_per_eV_per_atom_of_its_element": {"Y 4d": 1.06, "Zn 3d": 0.018}}, "ground_state": {"method": "r²SCAN", "program": "our DFT code", "energy_above_hull_meV_per_atom": 47, "magnetic_order": "none"}, "notes_on_the_results": {"notes": ["Within 1.5 eV of the Fermi level the density of states, per eV and atom and averaged over about 0.1 eV, is highest (1.33) at the upper end of that range. Within 1.5 eV of the Fermi level it is lowest (0.59) at the lower end of that range."]}, "run_times": {"this_property": ["Our DFT code, r²SCAN single point with density of states (4 atoms, 10×10×10 k-mesh, 19×19×19 k-mesh for the density of states): 39 s on 16 vCPUs (Intel Xeon)."]}}